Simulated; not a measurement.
{"material": "amorphous Si₉₀B₁₀ oxynitride with 57% N", "nominal_atomic_percent": {"B": 3.97, "N": 34.36, "O": 25.92, "Si": 35.75}, "how_its_cells_were_made": "The learned potential PET-MAD-S 1.6 cooled 6 melts of about 99 atoms (starting temperature 4000 to 4300 K) at 110 to 120 K/ps, with its pressure corrected to DFT's, to 45% of their starting temperature, and then to 300 K in a few ps. VASP, in r²SCAN+rVV10 without spin, then relaxed each glass's atoms and volume at 0 K. Springs kept the hot anions from pairing. So fast a quench leaves more disorder than a real glass has, and the composition may really crystallise or unmix.", "cell": "Number 4 of 6. One cell's values scatter about the glass's.", "atoms_in_the_cell": {"B": 4, "N": 34, "O": 25, "Si": 35}, "structure": {"method": "A learned potential's quench, last relaxed in r²SCAN+rVV10 by our DFT code.", "cubic_cell_side_angstrom": 10.487, "positions_angstrom": {"B": [[3.35, 4.1, 4.65], [1.53, 9.55, 7.1], [3.08, 8.73, 9.0], [6.17, 4.33, 2.72]], "N": [[10.34, 3.87, 4.2], [4.47, 1.02, 3.8], [7.49, 2.66, 0.13], [8.33, 5.58, 5.2], [8.66, 0.33, 1.12], [5.15, 9.13, 2.46], [2.58, 8.37, 1.32], [8.25, 9.42, 6.79], [5.8, 4.79, 10.18], [6.2, 0.11, 0.01], [2.8, 9.36, 7.73], [4.02, 9.62, 5.16], [3.0, 5.58, 0.52], [8.7, 5.33, 10.39], [9.61, 0.24, 4.41], [2.23, 4.01, 5.58], [3.22, 7.21, 6.11], [1.64, 7.3, 3.63], [0.58, 0.18, 7.28], [1.82, 1.23, 5.22], [9.97, 2.02, 9.46], [8.7, 8.19, 4.1], [5.47, 8.75, 7.43], [5.94, 0.62, 7.77], [7.25, 5.56, 7.95], [1.16, 9.0, 5.82], [0.51, 4.44, 1.46], [7.69, 8.43, 1.48], [9.28, 6.46, 2.48], [6.71, 10.03, 4.93], [4.49, 1.93, 9.63], [10.47, 9.24, 2.17], [4.22, 9.15, 9.82], [10.09, 1.96, 1.99]], "O": [[9.71, 4.57, 8.04], [1.81, 0.76, 9.64], [4.47, 5.45, 7.78], [7.34, 4.52, 2.03], [6.06, 3.37, 3.69], [3.46, 0.42, 1.16], [2.08, 10.11, 3.29], [3.39, 3.32, 3.53], [5.25, 2.3, 1.59], [7.49, 9.03, 9.31], [5.31, 7.07, 0.95], [3.6, 2.16, 7.05], [9.9, 9.72, 9.25], [5.85, 6.58, 5.91], [5.0, 4.88, 2.24], [9.27, 7.27, 8.37], [6.64, 6.77, 3.29], [5.87, 3.3, 7.8], [2.29, 7.66, 9.29], [0.9, 2.74, 7.33], [0.51, 6.79, 0.4], [1.34, 4.17, 9.42], [0.68, 6.21, 5.84], [4.36, 4.88, 5.04], [2.52, 2.78, 0.79]], "Si": [[2.16, 2.48, 6.35], [8.84, 8.85, 8.31], [9.79, 0.32, 2.53], [0.17, 3.39, 8.61], [9.17, 8.18, 2.43], [0.78, 4.78, 5.17], [7.59, 9.73, 0.42], [6.21, 7.81, 2.11], [3.04, 1.45, 10.47], [7.23, 5.89, 6.29], [3.94, 8.72, 6.6], [4.7, 5.57, 0.8], [5.91, 1.77, 0.22], [1.58, 8.65, 2.7], [5.78, 4.78, 8.47], [4.78, 2.5, 3.13], [0.34, 0.58, 8.91], [2.12, 7.09, 0.31], [0.09, 3.39, 2.7], [5.27, 9.99, 4.0], [3.96, 9.36, 1.08], [7.35, 4.35, 0.4], [4.94, 1.98, 7.97], [5.58, 9.79, 8.97], [9.03, 1.86, 0.46], [1.69, 7.45, 5.26], [6.52, 9.9, 6.66], [4.35, 6.0, 6.23], [8.4, 9.56, 5.02], [1.91, 4.23, 0.45], [8.21, 6.55, 3.87], [8.79, 5.74, 8.71], [9.94, 5.76, 1.1], [0.49, 0.12, 5.52], [3.02, 0.32, 4.42]]}}, "density": {"method": "The volume that VASP's r²SCAN+rVV10 gave after the learned potential's quench.", "known_error": "It was 4% from the measured density (root mean square) in 45 oxide glasses and dense films.", "g_per_cm3": 2.74}, "thermal_conductivity": {"method": "Calculated by the harmonic theory of Allen and Feldman, in r²SCAN+rVV10 without spin, by our plane-wave PAW DFT code. That relaxed the cell's atoms again at its volume, to 0.003 eV/Å, and found its force constants by perturbation theory, at 500 eV and Γ. They were interpolated to 4×4×4 wavevectors, with the long-ranged forces of the Born charges. A mode's diffusivity sums its couplings to the others by the heat flux, and we gave that sum's delta function a Gaussian's standard deviation of 1.8 meV, which is four spacings of the lower half of the modes. The modes have Bose–Einstein statistics, and the structure is frozen at every temperature. Anharmonicity, the long free paths of sound waves, any electrons' heat and a film's interfaces are left out.", "known_error": "It usually reads low, and it failed its check on films. For about 55 bulk oxide glasses at room temperature, it gave a median 0.8 of the measured value, and 0.65 to 1.1 for eight in ten. About a quarter of those were measured as diffusivities, which we multiplied by our own heat capacities. For 19 oxide and nitride films the median was 0.8 too, but that range was 0.5 to 1.6, and it predicted the changes between one laboratory's films no better than assuming none. In–Zn and In–Ga–Zn oxides read 0.45 to 0.75, and no oxide of Hf or Zr could be checked. Other temperatures are nearly unchecked, and the cold values can be much lower still, as Si₃N₄'s was at 100 K.", "at_300_k_w_per_m_k": 1.17, "along_x_y_and_z_at_300_k_w_per_m_k": [1.16, 1.17, 1.18], "by_temperature_w_per_m_k": {"100 K": 0.459, "150 K": 0.718, "200 K": 0.914, "250 K": 1.06, "300 K": 1.17, "400 K": 1.32, "500 K": 1.41, "600 K": 1.47}}, "dielectric_response": {"method": "Perturbation theory in r²SCAN+rVV10 by our DFT code, on a shifted 2×2×2 mesh, with the ions' part from the harmonic modes at Γ. One soft mode can dominate that part in a cell.", "known_error": "These weren't themselves checked against measurements. In 356 oxide cells both constants were a median 2% above those of a method in VASP, whose static constant erred by about 25% against measured oxides. That one was 1.6 to 1.8 times too high for five of nine films with much La or Zr, and only 0.4 to 0.6 of the four highest measured constants, those of Nb₂O₅, SrTa₂O₆, LaLuO₃ and a bismuth borate.", "electronic_dielectric_constant": 3.28, "static_dielectric_constant": 6.67, "mean_born_charges_e": {"B": 2.08, "N": -2.21, "O": -1.87, "Si": 3.25}}, "run_times": ["r²SCAN+rVV10 relaxation, perturbation theory with a field and Allen–Feldman sums in our DFT code (98 atoms): 402 s on 16 vCPUs (Intel Xeon)."]}